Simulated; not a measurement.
{"formula": "C12H16N2O6S2", "space_group": "P2_1/c", "property": "spin–orbit splittings at the band edges", "method": {"name": "r²SCAN with spin–orbit coupling", "program": "dft", "known_error": "In our tests on 11 semiconductors with no atom heavier than tellurium, r²SCAN's split-off energies were typically 5% under the measured ones (in Carrier and Wei, arXiv:cond-mat/0403409), while its gaps are usually too narrow, and its spin splittings have had only one test against measurement (Sakano et al., arXiv:1205.3005)."}, "notes": ["The bands, and so the gap, were made self-consistent with spin–orbit coupling, with no atom moved.", "The crystal has an inversion, which with time reversal keeps every level twofold, so no band's spins are split.", "The remaining notes are on the crystal's structure and ground state.", "In a crystal of molecules, the gap in r²SCAN+rVV10 was typically 35 to 45% narrower than by G₀W₀ in our tests."], "structure": {"cell": {"a": 11.176, "b": 8.09, "c": 8.289, "beta": 98.52}, "sites": [["C", "4e", 0.0025, 0.1229, 0.2816], ["C", "4e", 0.0623, 0.012, 0.0334], ["C", "4e", 0.0914, 0.08, 0.192], ["C", "4e", 0.1201, 0.601, 0.2823], ["C", "4e", 0.1513, 0.5346, 0.4353], ["C", "4e", 0.4533, 0.5486, 0.0381], ["H", "4e", 0.0266, 0.1743, 0.4027], ["H", "4e", 0.1905, 0.6373, 0.2127], ["H", "4e", 0.1851, 0.0983, 0.2433], ["H", "4e", 0.4048, 0.0294, 0.6138], ["H", "4e", 0.3882, 0.607, 0.9444], ["H", "4e", 0.4262, 0.2458, 0.4191], ["H", "4e", 0.4388, 0.1365, 0.2512], ["H", "4e", 0.4488, 0.7639, 0.1701], ["O", "4e", 0.3241, 0.1733, 0.0363], ["O", "4e", 0.3326, 0.5959, 0.663], ["O", "4e", 0.3748, 0.5686, 0.3835], ["N", "4e", 0.486, 0.1814, 0.3575], ["S", "4e", 0.3073, -0.0058, 1.0073]], "relaxed_in": "r²SCAN+rVV10", "starting_structure": "a measured one from the Crystallography Open Database"}, "values": {"r²SCAN_gap_without_the_coupling_eV": 3.14, "r²SCAN_gap_with_the_coupling_eV": 3.14, "valence_top_at": "Γ", "conduction_bottom_at": "Γ", "valence_spin_splitting_meV": 0, "valence_spin_splitting_coefficient_α_eV_Å": 0, "conduction_spin_splitting_meV": 0, "conduction_spin_splitting_coefficient_α_eV_Å": 0}, "ground_state": {"method": "r²SCAN+rVV10", "program": "dft", "energy_above_hull_meV_per_atom": 160, "magnetic_order": "none"}, "notes_on_the_results": {"notes": ["Without the coupling, neither edge is a threefold level that lies clear of the other bands, so no split-off energy is given."]}, "run_times": {"this_property": ["r²SCAN single point, 2 runs (76 atoms): 8 s (18 k-points) and 19 s (60 k-points) on 16 vCPUs (AMD EPYC).", "r²SCAN single point with band energies, 2 runs (76 atoms, 18 k-points): 10 s (bands at 5 k-points) and 23 s (bands at 59 k-points) on 16 vCPUs (AMD EPYC).", "r²SCAN+SOC single point with band energies (76 atoms, 18 k-points, with a search for the band edges over many further k-points): 33 s on 16 vCPUs (AMD EPYC).", "Together these used 25 vCPU-minutes."]}}